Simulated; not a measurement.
{"formula": "Ca6RuSb2", "space_group": "P-62m", "property": "electric field gradients and quadrupole couplings", "method": {"name": "r²SCAN+rVV10", "program": "dft", "known_error": "In our tests on 74 crystals, none a known magnet or with a U, 83 quadrupole couplings lay typically 10% from the measured ones, but small ones can be far off, and in four salts with nearly degenerate d orbitals Fe's Mössbauer splittings were mostly 1.6 to 3 times too large."}, "notes": ["The gradients are for atoms at rest. Vzz is the tensor's principal value of largest size. A coupling is the size of eQVzz/h, for the isotope's tabulated quadrupole moment Q (Stone, IAEA, INDC(NDS)-0833, 2021). A site's number counts its element's sites in the structure's order.", "Spin–orbit coupling is left out, which can move the gradients at and beside Sb. In our tests it moved some heavy elements' by next to nothing, and Bi's in Bi₂Se₃ by over half.", "The gradients are those of the magnetic state, whose order, uneven filling of the orbitals or slight distortion can give a site a gradient or an asymmetry that the structure's symmetry forbids. Where it makes a site's atoms differ, the largest is given. An NQR line leaves out the hyperfine field of that order, which would split it.", "The remaining notes are on the crystal's structure and ground state.", "The magnetic orders were compared without spin–orbit coupling, which is strong on Ru, and can change which is lowest.", "r²SCAN+rVV10 can give a metal moments that are too large, or that the real one lacks, and can choose the wrong order."], "caution": "Some of these results are doubtful; see the notes after them.", "structure": {"cell": {"a": 8.199, "c": 4.437}, "sites": [["Ca", "3f", 0.4072, 0, 0], ["Ca", "3g", 0.7601, 0, 0.5], ["Ru", "1a", 0, 0, 0], ["Sb", "2d", "1/3", "2/3", 0.5]], "relaxed_in": "r²SCAN+rVV10", "starting_structure": "a calculated one from the Alexandria database"}, "values": {"sites": {"Ca1": {"Vzz_1e21_V_per_m2": -0.49, "asymmetry": 0.31, "isotope": "43Ca", "quadrupole_coupling_size_MHz": 0.488, "highest_NQR_line_MHz": 0.103}, "Ca2": {"Vzz_1e21_V_per_m2": -0.66, "asymmetry": 0.29, "isotope": "43Ca", "quadrupole_coupling_size_MHz": 0.652, "highest_NQR_line_MHz": 0.139}, "Ru": {"Vzz_1e21_V_per_m2": 7.92, "asymmetry": 0.0, "isotope": "101Ru", "quadrupole_coupling_size_MHz": 88.1, "highest_NQR_line_MHz": 26.4}, "Sb": {"Vzz_1e21_V_per_m2": -2.8, "asymmetry": 0.0, "Vzz_axis": "along c", "isotope": "121Sb", "quadrupole_coupling_size_MHz": 36.7, "highest_NQR_line_MHz": 11.0}}}, "ground_state": {"method": "r²SCAN+rVV10", "program": "dft", "energy_above_hull_meV_per_atom": 79, "magnetic_order": "antiferromagnetic"}, "notes_on_the_results": {"notes": ["By Löwdin's projections, Sb's p orbital along the axis of Vzz holds 1.44 electrons, and the two across it 1.41 each on average. These counts move charge from anions to cations, so they compare only between sites with like neighbours, and to about 0.03 electron. In our tests an imbalance of under 0.2 electron followed the gradient poorly.", "At Ca1, Ca2 and Ru, a coarser mesh of k-points may change the gradient by up to a quarter, or by 0.04 × 10²¹ V/m² where it is small."]}, "run_times": {"this_property": ["r²SCAN+rVV10 single point with electric field gradients, 2 runs (18 atoms, spin-polarised): 1.9 min (6×6×6 k-mesh) and 2.3 min (448 k-points) on 16 vCPUs (AMD EPYC).", "r²SCAN+rVV10 single point (18 atoms, 6×6×6 k-mesh, spin-polarised): 2.1 min on 16 vCPUs (AMD EPYC).", "Together these used 1.7 vCPU-hours."]}}